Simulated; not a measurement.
{"formula": "BaAuSb", "space_group": "P6_3/mmc", "property": "Bader charges", "method": {"name": "r²SCAN+rVV10, with Bader's analysis of the density", "program": "our DFT code", "known_error": "In our tests on over 100 crystals, our DFT code's and VASP's mean charges of an element differed by 0.01 e in the median, and by about 0.3 e at most, in perchlorates, where our DFT code's match a calculation with all the electrons."}, "notes": ["A Bader charge is not an oxidation state: in a salt it's usually smaller, and in an alloy it also counts how the atoms share the space.", "Our own script averages the atoms' charges, and gives any maximum of the density on a bond between two like atoms of a non-metal or metalloid to those atoms.", "Electrons between the atoms, as in an electride, count as an atom's unless the density has a maximum there.", "The values leave out spin–orbit coupling."], "caution": "The crystal's structure or ground state is in some doubt; see the notes after the results.", "structure": {"cell": {"a": 4.779, "c": 9.303}, "sites": [["Ba", "2a", 0, 0, 0], ["Au", "2c", "1/3", "2/3", 0.25], ["Sb", "2d", "1/3", "2/3", 0.75]], "relaxed_in": "r²SCAN+rVV10", "starting_structure": "a measured one from the Crystallography Open Database"}, "values": {"mean_charges_e": {"Ba": 1.36, "Au": -0.81, "Sb": -0.55}, "mean_basin_volumes_Å3": {"Ba": 27.4, "Au": 30.2, "Sb": 34.4}}, "ground_state": {"method": "r²SCAN+rVV10", "program": "our DFT code", "energy_above_hull_meV_per_atom": 0, "magnetic_order": "none"}, "notes_on_the_results": {"notes": ["The remaining notes are on the crystal's structure and ground state.", "Learned potentials relaxed some other structures of this formula and put them higher, and DFT didn't calculate them, so one may still be lower."]}, "run_times": {"this_property": ["Our DFT code, r²SCAN+rVV10 single point with Bader charges (6 atoms, 726 k-points): 10 s on 4 vCPUs (AMD EPYC)."]}}